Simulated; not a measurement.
{"formula": "Sc3Ga", "space_group": "Immm", "property": "relaxed structure and formation energy", "method": {"name": "r²SCAN", "program": "dft", "known_error": "On alloys and other crystals with few anions or none in our tests, it missed measured formation enthalpies by 0.05 eV per atom and volumes by 1.5% on average. Its competing phases and elements may have used any of our builds. Put on one zero, their energies agreed within 0.13 meV per atom in nine of ten, but about one magnetic run in fifty ended in another state."}, "notes": ["A learned potential took the relaxation's first steps, and DFT finished it. No distortion of lower symmetry was looked for, except any that an order of spins or orbitals brings, so the crystal may be unstable against one.", "The hull is built from a list of measured and predicted phases of these elements, in the same method. Most of those were relaxed by a learned potential and then loosely by DFT, which in a few left the potential's cell as it was.", "In our tests the cohesive energies of 22 transition metals missed by 0.4 eV per atom on average, and a compound carries its elements' errors in proportion.", "The states at the Fermi level are averaged over about 0.1 eV.", "A label such as Sc1 counts that element's sites, in the structure's order.", "The formation energy is relative to hcp Sc (ferromagnetic in r²SCAN, unlike the real metal; the moments lower that metal by about 40 meV per Sc atom) and α-Ga."], "structure": {"cell": {"a": 3.506, "b": 4.774, "c": 10.316}, "sites": [["Sc", "2a", 0, 0, 0], ["Sc", "4j", 0.5, 0, 0.2829], ["Ga", "2c", 0.5, 0.5, 0]], "relaxed_in": "r²SCAN", "before_relaxation": {"source": "a calculated one from the Alexandria database", "space_group": "Immm", "cell": {"a": 3.474, "b": 4.817, "c": 10.355}, "sites": [["Sc", "2a", 0, 0, 0], ["Sc", "4j", 0.5, 0, 0.2815], ["Ga", "2c", 0.5, 0.5, 0]]}}, "values": {"formation_energy_eV_per_atom": -0.357, "energy_above_hull_meV_per_atom": 50, "cohesive_energy_eV_per_atom": 4.09, "band_gap_eV": 0.0, "states_at_fermi_level_per_eV_per_atom": 0.86, "unenhanced_sommerfeld_coefficient_mJ_per_K2_per_mol_of_atoms": 2.02, "density_g_per_cm3": 3.93, "volume_Å3_per_atom": 21.58, "magnetic_order": "none", "dimensions_of_bonding": 3, "is_polar": false, "nearest_neighbours_Å": {"Sc–Ga": 2.84}, "neighbours": {"Sc1": "4 Ga at 2.96 Å and 10 Sc (4 at 3.27, 4 at 3.40 and 2 at 3.51 Å)", "Sc2": "2 Ga at 2.84 Å and 10 Sc at 3.04 to 3.51 Å", "Ga": "8 Sc (4 at 2.84 and 4 at 2.96 Å) [cube]"}, "shortest_distances_of_other_pairs_Å": {"Ga–Ga": 3.51}, "lowest_mixture_of_other_formulas": [{"formula": "Sc2Ga", "space_group": "P6_3/mmc", "share_of_atoms": 0.75, "formation_energy_eV_per_atom": -0.543, "structure_is_by_analogy": true}, {"formula": "Sc", "share_of_atoms": 0.25}], "energy_above_that_mixture_meV_per_atom": 50}, "notes_on_the_results": {"notes": ["Another structure of this formula, one from the Materials Project in space group P6_3/mmc, lies 23 meV per atom below the crystal. That structure has a formation energy of −0.380 eV per atom and 21.1 Å³ per atom, and is listed with 8 atoms in its primitive cell. On its own mesh of k-points, that structure's gap is zero in r²SCAN.", "No lower state came from starting with parallel or opposed spins."]}, "run_times": {"relaxation_and_ground_state": ["The learned potential PET-MAD, first guess at the structure, which DFT may not use (4 atoms): 12 s on 4 vCPUs (Intel Xeon).", "r²SCAN single point, 14 runs: from 12 s (4 atoms, 540 k-points, light settings) to 35 s (8 atoms, 270 k-points, spin-polarised, light settings) on 4 vCPUs, summing to 4.9 min.", "r²SCAN single point, 2 runs (8 atoms, 288 k-points, spin-polarised, light settings): 11 to 12 s each on 16 vCPUs.", "r²SCAN relaxation (4 atoms, 480 k-points, 6 steps): 15 s on 4 vCPUs (AMD EPYC).", "r²SCAN relaxation (4 atoms, 2,560 k-points, 5 steps): 18 s on 16 vCPUs (AMD EPYC).", "r²SCAN single point with band energies (4 atoms, 540 k-points, bands at 408 k-points): 22 s on 4 vCPUs (Intel Xeon).", "Together these used 34 vCPU-minutes."]}}